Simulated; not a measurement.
{"formula": "Bi2MoSbO8", "space_group": "Cmmm", "property": "band gap", "method": {"name": "HSE06, without phonons or spin–orbit coupling", "program": "dft", "known_error": "In our one test on a magnet of a 4d or 5d metal HSE06's gap was about 2 eV wider than the measured one, and in 44 magnetic insulators of 3d metals it missed by 0.7 eV on average."}, "notes": ["Whether the gap is direct is judged in the zone of the magnetic cell, which is twice as large as the crystal's primitive cell and folds its bands.", "Spin–orbit coupling, which is left out, may narrow or close this gap.", "In our tests on 266 insulators with bismuth, it took 0.45 eV off the gap in the median, and up to 1.7.", "An atomic sphere holds only a third to three quarters of a 4d or 5d ion's spin.", "The remaining notes are on the crystal's structure and ground state.", "The gap in r²SCAN+U may be too narrow, but a U on Mo or W can also open a gap in a crystal that is really a metal.", "r²SCAN+U can choose the wrong magnetic order, or give one to a crystal that really has none.", "A U can give moments to a compound with one d electron that really has none, as it does the metal SrVO₃, and VO₂, whose ions really pair."], "caution": "Some of these results are doubtful; see the notes after them.", "values": {"band_gap_eV": 1.68, "gap_type": "indirect", "least_direct_gap_eV": 2.14, "band_gap_with_spin_orbit_eV": null, "sizes_of_the_largest_moments_within_atomic_spheres_μB": {"Mo": 0.47}}, "structure": {"cell": {"a": 7.128, "b": 7.236, "c": 6.557}, "sites": [["Bi", "4k", 0, 0, 0.2512], ["Mo", "2b", 0.5, 0, 0], ["Sb", "2c", 0.5, 0, 0.5], ["O", "4g", 0.2423, 0, 0], ["O", "4h", 0.2184, 0, 0.5], ["O", "8n", 0, 0.3266, 0.2569]], "relaxed_in": "r²SCAN+U (U = 2.7 eV on Mo)", "starting_structure": "a calculated one from the Alexandria database"}, "ground_state": {"method": "r²SCAN+U", "program": "dft", "energy_above_hull_meV_per_atom": 143, "band_gap_eV": 1.3, "band_gap_with_spin_orbit_eV": 1.17, "magnetic_order": "antiferromagnetic"}, "notes_on_the_results": {"notes": ["HSE06 can hold up moments and open a false gap in a compound of a 4d or 5d metal that is really a metal, as many ruthenates and molybdates are.", "HSE06 with spin–orbit coupling isn't set up here for magnets. The change that the coupling makes in r²SCAN+U would leave a gap of 1.55 eV, but what it does to this partly filled shell there needn't hold in HSE06."]}, "run_times": {"this_property": ["HSE06 single point with band energies, 2 runs (24 atoms, 3×3×3 k-mesh, bands at 7 k-points, spin-polarised): 53 to 54 s each on 16 vCPUs (AMD EPYC).", "PBEsol+U single point, 2 runs (24 atoms, 2×2×2 k-mesh, spin-polarised): 10 to 11 s each on 4 vCPUs (AMD EPYC).", "PBEsol+U search for the lowest filling of the orbitals (24 atoms, 2×2×2 k-mesh, spin-polarised, light settings): 10 s on 4 vCPUs (AMD EPYC).", "Together these used 31 vCPU-minutes."]}}